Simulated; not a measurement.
{"what": "The passage of one W atom through monolayer 1T-HfS₂ with one S vacancy in the upper face.", "series": ["Metals through monolayer 1T-HfS₂ with one S vacancy in the upper face (the metal changes)", "W through openings in monolayer 1T-HfS₂ (the opening changes)", "W through sheets with one chalcogen vacancy in the upper face (the sheet changes)"], "method": "Plane-wave PAW DFT in our DFT code, with a smooth cutoff about 330 eV, Gaussian smearing of 0.01 eV, a dipole correction and a search for lower electronic states at each minimum and top. Structures, and every value that names no other method, are from r²SCAN+rVV10 on Γ alone, at its own lattice constant. The values of HSE06+rVV10, rev-vdW-DF2, RPBE are single points at those structures, and not their own minima or saddles. HSE06's rVV10 has our DFT code's own fitted damping. RPBE has no dispersion. Each value under energies includes the change that r²SCAN+rVV10 gave on a Γ-centred 3×3 k-mesh. The periodic cell is neutral, with one guest, and the sheet free-standing, with no substrate, metal film or field. Energies are static, with no zero-point or thermal terms, and with collinear spin and no spin–orbit coupling.", "search": "The learned potential PET-MAD-S 1.6 proposed the structures: it dropped the atom on up to ten spots of each face (or of one, where they're alike) and put it at 16 random places in the sheet, all within 2.7 Å of the defect's middle, and relaxed 15 ways through, of which 3 had their minima relaxed in DFT. The minima and tops given here were then relaxed in r²SCAN+rVV10, with every atom free and the cell fixed, the tops by a climbing elastic band. The atom was also dropped into the widest channel in r²SCAN+rVV10 itself. The path is the lowest over all those hops, which may be joined through copies by symmetry. Hops that looked far lower than the highest weren't climbed. No path was tried on which the atom stays behind in place of one of the sheet's, so a lower route may exist. The landings and the path were chosen on the coarser k-mesh. In choosing the deepest minimum, one more within 0.15 eV of the lowest was also compared on the finer one.", "lab_check": "The barriers are unchecked, as we found no measured one for a metal's passage through a known opening. Against related measurements, mostly on supported sheets or bulk crystals, r²SCAN+rVV10 missed two of our marks. Taking a top under the free atom's energy plus 0.3 eV as passable, it gave 4 of 5 reported outcomes (3 of them inferred with DFT's help), but not the only one that was blocked, Au at bilayer silica. For K on graphene it gave a binding 46% (0.46 eV) stronger, and a height just over 7% lower, than those on graphite, against marks of 25% and 7%. It met our marks on 6 bond lengths in graphene's holes (1.2% off on average; 4 are EXAFS fits of N-doped carbon powders) and on adatoms' sites and magnetism (5 of 6 right, but not Co's site).", "known_errors": "The search can miss a lower path or minimum. A second one, with other random starts and twice the effort, moved 5 of 58 random cases' barriers by over 0.1 eV: one down by 0.4 eV (53%), and four up by 8 to 14%. Another learned potential led DFT to a barrier over 0.1 eV lower in 2 of 27 (by 4 to 5%), and to such a deeper minimum in 1 of 28 (by 7% of its binding). Cells about twice as large moved 10 barriers by 0.05 eV on average (1.5% of their mean, but 45% of the smallest), and their binding energies by up to 7%, though the cases that depend most on the k-mesh weren't among them. In 4 cases VASP, on the same structures, differed by up to 0.02 eV in the barrier (at most 8%) and up to 0.13 eV in the binding energy (29% of that one).", "definitions": "A minimum counts if the guest has pulled none of the sheet's atoms from its place and lies within 3.5 Å of the defect's axis, or else only where no other was found. A landing is the lowest such one that an atom dropped from that side relaxed into, which can lie within the sheet, or at which the proposed paths stopped at over 1.9 Å from the middle on that side, if the way from there has the same top. A barrier is the path's top over that landing, so it leaves out the energy to get away again afterwards. The binding energy is the free atom's and the empty sheet's, less that of the deepest minimum that counts, which needn't lie on the path. A height is over the sheet's middle plane, as that lies about the atom. The solid metal is bcc W.", "empty_sheet": {"cell": "Hf16S31", "unstrained_lattice_constant_A": 3.633, "faces_are_alike": false, "widest_straight_channel_radius_to_the_nuclei_A": 2.03, "cell_moment_muB": {"r²SCAN+rVV10": 0.0, "HSE06+rVV10": 0.0, "rev-vdW-DF2": 0.0, "RPBE": 0.0}, "highest_filled_and_lowest_empty_level_from_the_upper_vacuum_eV": {"r²SCAN+rVV10": [-5.13, -4.97], "HSE06+rVV10": [-5.17, -4.81]}, "about": "This is the lowest form that was found from starts near the plain cut. One whose atoms have hopped to other sites could be lower.", "largest_move_as_the_opening_relaxed_A": 0.41}, "free_atom_moment_muB": {"r²SCAN+rVV10": 6.0, "HSE06+rVV10": 6.0, "rev-vdW-DF2": 6.0, "RPBE": 6.0}, "outcome": "In r²SCAN+rVV10 the cell's moment is 0 μB at the upper landing and 2 at the top, so the barrier assumes that the spin changes freely on the way.", "energies": {"barrier_from_above_eV": {"r²SCAN+rVV10": 2.1, "HSE06+rVV10": 2.22, "rev-vdW-DF2": 1.88, "RPBE": 1.93}, "barrier_from_below_eV": {"r²SCAN+rVV10": 2.3, "HSE06+rVV10": 2.4, "rev-vdW-DF2": 2.12, "RPBE": 2.13}, "binding_energy_eV": {"r²SCAN+rVV10": 4.84, "HSE06+rVV10": 5.0, "rev-vdW-DF2": 5.36, "RPBE": 4.3}, "top_over_the_free_atom_eV": {"r²SCAN+rVV10": -2.48, "HSE06+rVV10": -2.48, "rev-vdW-DF2": -3.25, "RPBE": -2.18}, "top_over_the_deepest_minimum_eV": {"r²SCAN+rVV10": 2.36, "HSE06+rVV10": 2.52, "rev-vdW-DF2": 2.11, "RPBE": 2.12}, "deepest_minimum_over_the_solid_metal_eV": {"r²SCAN+rVV10": 3.52}, "top_over_the_solid_metal_eV": {"r²SCAN+rVV10": 5.87}, "deepest_minimum_over_an_adatom_on_the_perfect_sheet_eV": {"r²SCAN+rVV10": -0.52, "HSE06+rVV10": -0.69, "rev-vdW-DF2": -0.19, "RPBE": -0.23}, "top_over_an_adatom_on_the_perfect_sheet_eV": {"r²SCAN+rVV10": 1.84, "HSE06+rVV10": 1.83, "rev-vdW-DF2": 1.92, "RPBE": 1.89}}, "agreement": {"barrier_from_above": "The 4 functionals span 0.34 eV (16% of r²SCAN+rVV10's value), and agree on the sign.", "binding_energy": "The 4 functionals span 1.06 eV (22% of r²SCAN+rVV10's value), and agree on the sign.", "top_over_the_free_atom": "The 4 functionals span 1.07 eV (43% of r²SCAN+rVV10's value), and agree on the sign."}, "rates": {"about": "log₁₀ of the passages a second of an atom at the upper landing, by Arrhenius's law with an assumed, and not calculated, attempt frequency of 10¹³ per second. It leaves out getting away on the far side, and the atom's leaving by easier ways.", "at_100_C": {"r²SCAN+rVV10": -15.4, "HSE06+rVV10": -17.0, "rev-vdW-DF2": -12.4, "RPBE": -13.1, "spread_in_decades": 4.6}, "at_400_C": {"r²SCAN+rVV10": -2.7, "HSE06+rVV10": -3.6, "rev-vdW-DF2": -1.1, "RPBE": -1.4, "spread_in_decades": 2.5}}, "landing_from_above": {"height_A": 2.02, "nearest_neighbours_A": {"S": [2.33, 2.33], "Hf": [2.78, 2.78, 2.94]}, "guest_hirshfeld_moment_muB": 0.0, "guest_bader_charge_e": 0.06, "largest_move_of_a_sheet_atom_A": 0.48, "cell_moment_muB": {"r²SCAN+rVV10": 0.0, "HSE06+rVV10": 0.0, "rev-vdW-DF2": 0.0, "RPBE": 0.0}, "highest_filled_and_lowest_empty_level_from_the_upper_vacuum_eV": {"r²SCAN+rVV10": [-5.51, -4.69], "HSE06+rVV10": [-5.72, -4.52]}}, "landing_from_below": {"height_A": -1.79, "nearest_neighbours_A": {"S": [2.3, 2.3, 2.32], "Hf": [2.79, 2.83, 2.84]}, "guest_hirshfeld_moment_muB": 0.49, "guest_bader_charge_e": 0.4, "largest_move_of_a_sheet_atom_A": 0.36, "cell_moment_muB": {"r²SCAN+rVV10": 2.0, "HSE06+rVV10": 0.0, "rev-vdW-DF2": 2.0, "RPBE": 2.0}, "about_the_moments": "On the finer k-mesh r²SCAN+rVV10 gives the cell 1.78 μB, so these moments, and the splitting of any levels, come partly from the coarser one.", "highest_filled_and_lowest_empty_level_from_the_upper_vacuum_eV": {"r²SCAN+rVV10": [-5.23, -5.08], "HSE06+rVV10": [-5.27, -4.94]}}, "deepest_minimum": {"height_A": -1.78, "nearest_neighbours_A": {"S": [2.31, 2.31, 2.31], "Hf": [2.8, 2.81, 2.81]}, "guest_hirshfeld_moment_muB": 1.0, "guest_bader_charge_e": 0.32, "largest_move_of_a_sheet_atom_A": 0.34, "cell_moment_muB": {"r²SCAN+rVV10": 2.0, "HSE06+rVV10": 2.0, "rev-vdW-DF2": 2.0, "RPBE": 2.0}, "highest_filled_and_lowest_empty_level_from_the_upper_vacuum_eV": {"r²SCAN+rVV10": [-5.23, -5.12], "HSE06+rVV10": [-5.41, -4.98]}}, "top_of_the_path": {"height_A": -0.22, "nearest_neighbours_A": {"S": [2.31, 2.37, 2.42], "Hf": [2.64, 2.68, 3.15, 3.29]}, "guest_hirshfeld_moment_muB": 0.57, "guest_bader_charge_e": 0.36, "sheet_bonds_opened": ["Hf–S from 2.51 to 4.22 Å", "Hf–S from 2.65 to 4.06 Å"], "sheet_bonds_made": ["Hf–S from 4.21 to 2.58 Å"], "largest_move_of_a_sheet_atom_A": 1.57, "cell_moment_muB": {"r²SCAN+rVV10": 2.0, "HSE06+rVV10": 2.0, "rev-vdW-DF2": 2.0, "RPBE": 2.0}, "highest_filled_and_lowest_empty_level_from_the_upper_vacuum_eV": {"r²SCAN+rVV10": [-5.41, -5.04], "HSE06+rVV10": [-5.59, -4.9]}, "energy_of_bending_the_sheet_alone_eV": 4.23}, "path": {"about": "From above to below, in r²SCAN+rVV10, without the finer mesh. Energies count from the landing from above, and the images' include the smearing's entropy.", "steps": [{"minimum_eV": 0.0, "height_A": 2.02, "nearest_neighbours_A": {"S": [2.33, 2.33], "Hf": [2.78, 2.78, 2.94]}}, {"hop": "climbed", "top_eV": 0.59, "images_height_A": [2.02, 1.94, 1.79, 1.43, 1.13], "images_eV": [0.0, 0.12, 0.32, 0.59, 0.0], "images_cell_moment_muB": [0.0, 0.0, 0.0, 0.0, 0.0]}, {"minimum_eV": 0.0, "height_A": 1.13, "nearest_neighbours_A": {"S": [2.48, 2.5, 2.58, 2.62], "Hf": [2.64, 2.8, 2.93, 3.31]}}, {"hop": "climbed", "top_eV": 1.67, "images_height_A": [1.13, 1.1, 0.5, 0.29, 0.09], "images_eV": [0.0, 0.73, 1.67, 1.21, 0.95], "images_cell_moment_muB": [0.0, 0.0, 2.0, 2.0, 2.0]}, {"minimum_eV": 0.95, "height_A": 0.09, "nearest_neighbours_A": {"S": [2.38, 2.42, 2.46, 2.6], "Hf": [2.81, 3.05, 3.29, 3.37]}}, {"hop": "climbed", "top_eV": 1.99, "images_height_A": [0.09, 0.3, -0.22, -0.61, -0.73], "images_eV": [0.95, 1.2, 1.99, 1.73, 1.75], "images_cell_moment_muB": [2.0, 2.0, 2.0, 2.0, 2.0]}, {"minimum_eV": 1.75, "height_A": -0.73, "nearest_neighbours_A": {"S": [2.32, 2.46, 2.48, 2.65], "Hf": [2.68, 2.76, 3.07, 3.4]}}, {"hop": "climbed", "top_eV": 1.94, "images_height_A": [-0.73, -1.01, -1.45, -1.62, -1.71, -1.6, -1.44, -1.46, -1.59, -1.79], "images_eV": [1.75, 1.94, 0.95, 0.15, -0.17, -0.04, -0.15, -0.07, -0.03, -0.23], "images_cell_moment_muB": [2.0, 2.0, 2.0, 0.0, 2.0, 0.0, 0.0, 0.0, 0.0, 2.0], "its_dips_relaxed": [{"minimum_eV": -0.23, "height_A": -1.8, "nearest_neighbours_A": {"S": [2.3, 2.3, 2.32], "Hf": [2.79, 2.84, 2.84]}}, {"minimum_eV": -0.23, "height_A": -1.79, "nearest_neighbours_A": {"S": [2.3, 2.3, 2.32], "Hf": [2.79, 2.83, 2.83]}}]}, {"minimum_eV": -0.23, "height_A": -1.79, "nearest_neighbours_A": {"S": [2.3, 2.3, 2.32], "Hf": [2.79, 2.83, 2.84]}}], "crosses_this_far_from_the_axis_A": 1.5, "higher_paths_tops_eV": [2.07, 2.07]}, "structures": {"about": "Cartesian positions in Å, from r²SCAN+rVV10, of the guest and of 24 of the sheet's atoms about its way.", "cell": [[14.533, 0.0, 0.0], [-7.267, 12.586, 0.0], [0.0, 0.0, 17.0]], "empty": ["Hf -2.09 1.21 -0.27", "S -1.76 -1.01 -1.39", "Hf -3.67 4.26 0.06", "S -1.82 3.06 1.38", "S -3.79 2.19 -1.58", "Hf 0.00 -2.41 -0.27", "S 1.74 -3.10 1.38", "S 0.00 -4.37 -1.58", "Hf 2.09 1.21 -0.27", "S 3.56 0.04 1.38", "S 1.76 -1.01 -1.39", "Hf 0.00 4.20 0.01", "S 1.82 3.06 1.38", "S 0.00 2.03 -1.39", "S -1.83 5.25 -1.41", "Hf 3.64 -2.10 0.01", "S 3.79 2.19 -1.58", "Hf -5.52 1.04 0.06", "S -3.56 0.04 1.38", "S -5.46 -1.04 -1.41", "Hf -1.86 -5.30 0.06", "Hf -3.64 -2.10 0.01", "S -1.74 -3.10 1.38", "S -3.63 -4.21 -1.41"], "landing_from_above": ["W -1.49 -0.86 1.78", "Hf -1.84 0.92 -0.32", "S -1.94 -1.12 -1.82", "Hf -3.63 4.16 0.04", "S -1.78 2.96 1.35", "S -3.74 2.15 -1.52", "Hf -0.13 -2.05 -0.32", "S 1.67 -3.02 1.35", "S -0.01 -4.31 -1.52", "Hf 1.95 1.12 -0.16", "S 3.54 0.02 1.44", "S 1.84 -1.01 -1.49", "Hf -0.02 4.18 0.02", "S 1.79 3.05 1.44", "S 0.05 2.10 -1.49", "S -1.82 5.25 -1.38", "Hf 3.61 -2.11 0.02", "S 3.71 2.14 -1.43", "Hf -5.42 1.04 -0.04", "S -3.59 0.10 1.43", "S -5.47 -1.07 -1.40", "Hf -1.80 -5.21 -0.04", "Hf -3.54 -2.04 0.03", "S -1.71 -3.16 1.43", "S -3.66 -4.20 -1.40"], "landing_from_below": ["W -0.01 0.01 -1.92", "Hf -1.96 1.13 -0.28", "S -1.97 -1.16 -1.60", "Hf -3.64 4.22 0.03", "S -1.80 3.04 1.37", "S -3.74 2.16 -1.57", "Hf 0.00 -2.25 -0.19", "S 1.75 -3.07 1.40", "S -0.01 -4.28 -1.51", "Hf 1.94 1.13 -0.20", "S 3.54 0.02 1.39", "S 1.99 -1.15 -1.63", "Hf 0.01 4.21 0.04", "S 1.80 3.05 1.42", "S 0.02 2.28 -1.60", "S -1.82 5.28 -1.41", "Hf 3.65 -2.11 0.02", "S 3.70 2.14 -1.51", "Hf -5.48 1.04 0.03", "S -3.53 0.04 1.37", "S -5.49 -1.06 -1.40", "Hf -1.84 -5.26 0.06", "Hf -3.64 -2.11 0.04", "S -1.74 -3.08 1.42", "S -3.65 -4.22 -1.39"], "deepest_minimum": ["W 0.00 0.00 -1.91", "Hf -1.95 1.12 -0.23", "S -1.99 -1.15 -1.61", "Hf -3.63 4.22 0.05", "S -1.80 3.04 1.40", "S -3.73 2.15 -1.52", "Hf 0.00 -2.25 -0.23", "S 1.73 -3.08 1.40", "S 0.00 -4.31 -1.52", "Hf 1.95 1.12 -0.23", "S 3.53 0.04 1.40", "S 1.99 -1.15 -1.61", "Hf 0.00 4.18 0.00", "S 1.80 3.04 1.40", "S 0.00 2.29 -1.61", "S -1.84 5.28 -1.40", "Hf 3.62 -2.09 0.00", "S 3.73 2.15 -1.52", "Hf -5.47 1.03 0.05", "S -3.53 0.04 1.40", "S -5.49 -1.04 -1.40", "Hf -1.84 -5.25 0.05", "Hf -3.62 -2.09 0.00", "S -1.73 -3.08 1.40", "S -3.65 -4.24 -1.40"], "top_of_the_path": ["W -1.16 0.21 -0.58", "Hf -2.38 2.55 -1.04", "S -1.73 -1.51 -2.02", "Hf -3.78 4.45 0.80", "S -1.83 3.03 1.48", "S -4.23 1.95 -2.37", "Hf 0.01 -2.13 -0.20", "S 1.74 -3.01 1.49", "S 0.06 -4.41 -1.41", "Hf 1.87 0.94 -0.09", "S 3.60 -0.03 1.46", "S 1.99 -1.16 -1.53", "Hf 0.09 4.24 0.36", "S 1.85 2.94 1.55", "S 0.07 2.12 -1.41", "S -1.95 5.09 -1.07", "Hf 3.65 -2.12 0.04", "S 3.62 2.08 -1.41", "Hf -5.40 1.05 -0.41", "S -3.17 0.26 0.66", "S -5.50 -1.18 -1.62", "Hf -1.80 -5.26 0.09", "Hf -3.49 -2.10 -0.31", "S -1.82 -3.08 1.33", "S -3.61 -4.38 -1.47"]}, "run_times": ["relaxation with r²SCAN+rVV10 in our DFT code (3 atoms): 8 s on 8 vCPUs (AMD EPYC).", "starting structures, relaxed by the learned potential PET-MAD-S 1.6 (47 atoms): 39 s on 4 vCPUs (AMD EPYC).", "r²SCAN+rVV10 relaxations in our DFT code, with searches for lower electronic states, 32 runs (47 to 48 atoms): 51 to 1,150 s each on 16 vCPUs (AMD EPYC, Intel Xeon, Intel Xeon 6975P-C).", "a search for resting places and paths, by the learned potential PET-MAD-S 1.6 (48 atoms): 1,259 s on 8 vCPUs (AMD EPYC).", "r²SCAN+rVV10 climbing elastic band in our DFT code, with a search for lower electronic states at its top, 11 runs (48 atoms): 299 to 2,114 s each on 16 vCPUs (AMD EPYC, Intel Xeon).", "single points in our DFT code, with searches for lower electronic states, by r²SCAN+rVV10, rev-vdW-DF2, RPBE, 6 runs (1 to 48 atoms): 25 to 553 s each on 16 vCPUs (AMD EPYC, AMD EPYC 9755).", "HSE06+rVV10 single point in our DFT code, started from r²SCAN+rVV10's, with searches for lower electronic states, 5 runs (1 to 48 atoms): 11 to 42 s each on one H200.", "HSE06+rVV10 single point in our DFT code, started from r²SCAN+rVV10's, with searches for lower electronic states (48 atoms): 40 s on one H100.", "single points in our DFT code, with searches for lower electronic states, by r²SCAN+rVV10 (47 atoms): 182 s on 16 vCPUs (AMD EPYC).", "r²SCAN+rVV10 relaxation of the solid metal in our DFT code (1 atoms): 11 s on 8 vCPUs (AMD EPYC)."]}